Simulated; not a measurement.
{"formula": "Sr2Au4SnGe3", "space_group": "P-4m2", "property": "electric field gradients and quadrupole couplings", "method": {"name": "r²SCAN", "program": "dft", "known_error": "These runs use's own PAW data, which differ from the ground state's."}, "notes": ["The gradients are for atoms at rest. Vzz is the tensor's principal value of largest size. A coupling is the size of eQVzz/h, for the isotope's tabulated quadrupole moment Q (Stone, IAEA, INDC(NDS)-0833, 2021). A site's number counts its element's sites in the structure's order.", "Spin–orbit coupling is left out, which can move the gradients at and beside Au and Sn. In our tests it moved some heavy elements' by next to nothing, and Bi's in Bi₂Se₃ by over half."], "caution": "Some of these results are doubtful; see the notes after them.", "structure": {"cell": {"a": 4.523, "c": 10.94}, "sites": [["Sr", "2g", 0, 0.5, 0.2373], ["Au", "1a", 0, 0, 0], ["Au", "1b", 0.5, 0.5, 0], ["Au", "2g", 0, 0.5, 0.6444], ["Sn", "1c", 0.5, 0.5, 0.5], ["Ge", "1d", 0, 0, 0.5], ["Ge", "2g", 0, 0.5, 0.8752]], "relaxed_in": "r²SCAN", "starting_structure": "a calculated one from the Alexandria database"}, "values": {"sites": {"Sr": {"Vzz_1e21_V_per_m2": 1.82, "asymmetry": 0.18, "isotope": "87Sr", "quadrupole_coupling_size_MHz": 13.4, "highest_NQR_line_MHz": 2.23}, "Au1": {"Vzz_1e21_V_per_m2": -3.76, "asymmetry": 0.0, "Vzz_axis": "along c", "isotope": "197Au", "quadrupole_coupling_size_MHz": 49.7, "highest_NQR_line_MHz": 24.9}, "Au2": {"Vzz_1e21_V_per_m2": -3.45, "asymmetry": 0.0, "Vzz_axis": "along c", "isotope": "197Au", "quadrupole_coupling_size_MHz": 45.6, "highest_NQR_line_MHz": 22.8}, "Au3": {"Vzz_1e21_V_per_m2": -7.6, "asymmetry": 0.69, "Vzz_axis": "along c (towards a neighbouring Ge)", "isotope": "197Au", "quadrupole_coupling_size_MHz": 101, "highest_NQR_line_MHz": 54.1}, "Sn": {"Vzz_1e21_V_per_m2": -12.2, "asymmetry": 0.0}, "Ge1": {"Vzz_1e21_V_per_m2": -6.71, "asymmetry": 0.0, "isotope": "73Ge", "quadrupole_coupling_size_MHz": 31.8, "highest_NQR_line_MHz": 5.3}, "Ge2": {"Vzz_1e21_V_per_m2": 0.54, "asymmetry": 0.8, "isotope": "73Ge", "quadrupole_coupling_size_MHz": 2.54, "highest_NQR_line_MHz": 0.401}}}, "ground_state": {"method": "r²SCAN", "program": "dft", "energy_above_hull_meV_per_atom": 9, "magnetic_order": "none"}, "notes_on_the_results": {"notes": ["By Löwdin's projections in the DFT code, Au1's d orbitals hold 9.61 electrons, and dxy + dx²−y² − (dxz + dyz)/2 − dz² is +0.01, with z along the axis of Vzz; Au2's d orbitals hold 9.61 electrons, and dxy + dx²−y² − (dxz + dyz)/2 − dz² is +0.01, with z along the axis of Vzz; Au3's d orbitals hold 9.58 electrons, and dxy + dx²−y² − (dxz + dyz)/2 − dz² is +0.02, with z along the axis of Vzz. These counts move charge from anions to cations, so they compare only between sites with like neighbours, and to about 0.03 electron. A positive imbalance makes Vzz more positive, but uneven p orbitals, which aren't counted, often outweigh it.", "The gradient at Au1, Au2 and Au3 is less sure than the known error says. Those of linear gold(I) were 11 to 38% too small, and those of square-planar gold(III) up to 1.9 mm/s off, most of all where the measured one is near zero.", "At Sr, Sn, Ge1 and Ge2, a coarser mesh of k-points may change the gradient by up to a quarter, or by 0.04 × 10²¹ V/m² where it is small."]}, "run_times": {"this_property": ["r²SCAN single point with electric field gradients (10 atoms, 1,690 k-points): 2.8 min on 4 vCPUs (Intel Xeon).", "r²SCAN single point with electric field gradients on a coarser k-mesh as a check (10 atoms, 784 k-points): 1.8 min on 4 vCPUs (Intel Xeon).", "r²SCAN single point (10 atoms, 384 k-points): 44 s on 4 vCPUs (AMD EPYC).", "Together these used 21 vCPU-minutes."]}}